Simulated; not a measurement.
{"formula": "Sc2O2Te", "space_group": "I4/mmm", "property": "Seebeck coefficient against doping and temperature", "of": {"carriers": "electrons"}, "method": {"name": "Boltzmann equation at a constant relaxation time, on r²SCAN's bands with spin–orbit coupling", "program": "The DFT code and BoltzTraP2 26.3.1", "known_error": "In our tests on 18 doped crystals with gaps under 1 eV in r²SCAN, it missed 76 measured coefficients by 24 μV/K in the median, and nine in ten by under 100."}, "notes": ["BoltzTraP2 interpolated the bands from 702 k-points that symmetry leaves distinct, and misses further points near the edges by about 1 meV.", "The undoped values hang on the gap, and the coefficient above all on the assumption that electrons and holes have the same relaxation time.", "Each mass is that of one parabolic band with as many electrons and the same conductivity or Seebeck coefficient. Those are of the electrons alone, and count the undoped crystal's own among them.", "While one sign of carrier conducts, the coefficient depends on how the relaxation time changes with energy, and not on its length. The second set of values has scattering in proportion to the density of states, which in doped crystals missed measurements by more, nearly always falling short, and sometimes had the wrong sign.", "The highest power factor is sought among the dopings of 10¹⁷ to 10²¹ per cm³ that give the coefficient the carriers' own sign, and leave the Fermi level within 0.5 eV of the gap.", "Doping only moves the Fermi level in the static crystal's bands, which is crude at 10²¹ per cm³. Phonon drag and polarons are left out, and whether the crystal can be so doped or so heated isn't calculated."], "caution": "Some of these results are doubtful; see the notes after them.", "structure": {"cell": {"a": 3.712, "c": 11.776}, "sites": [["Sc", "4e", 0, 0, 0.3325], ["O", "4d", 0, 0.5, 0.25], ["Te", "2a", 0, 0, 0]], "relaxed_in": "r²SCAN", "starting_structure": "a calculated one from the Alexandria database"}, "values": {"net_doping_per_cm3": [1e+18, 1e+19, 1e+20, 1e+21], "seebeck_coefficient_microvolt_per_K": {"300 K": [-533, -422, -225, -52], "600 K": [253, 99, -259, -95], "900 K": [208, 189, -43, -122]}, "seebeck_coefficient_with_scattering_by_density_of_states_microvolt_per_K": {"300 K": [-508, -410, -219, -52], "600 K": [257, 112, -253, -93], "900 K": [199, 181, -41, -118]}, "seebeck_coefficient_by_axis_microvolt_per_K": {"a": {"300 K": [-535, -423, -226, -53], "600 K": [252, 97, -259, -95], "900 K": [207, 188, -45, -122]}, "c": {"300 K": [-455, -352, -159, -31], "600 K": [336, 237, -183, -75], "900 K": [281, 274, 115, -116]}}, "conductivity_over_relaxation_time_1e18_per_ohm_m_s": {"300 K": [0.02, 0.19, 1.9, 18], "600 K": [0.77, 0.65, 1.9, 18], "900 K": [3.8, 3.6, 3.3, 18]}, "conductivity_over_relaxation_time_by_axis_1e18_per_ohm_m_s": {"a": {"300 K": [0.029, 0.27, 2.7, 27], "600 K": [1.1, 0.97, 2.8, 27], "900 K": [5.6, 5.3, 4.8, 27]}, "c": {"300 K": [0.00099, 0.009, 0.075, 0.29], "600 K": [0.035, 0.027, 0.052, 0.3], "900 K": [0.16, 0.15, 0.1, 0.31]}}, "undoped_seebeck_coefficient_microvolt_per_K": {"300 K": 437, "600 K": 267, "900 K": 210}, "undoped_seebeck_coefficient_with_scattering_by_density_of_states_microvolt_per_K": {"300 K": 463, "600 K": 270, "900 K": 201}, "undoped_seebeck_coefficient_by_axis_microvolt_per_K": {"a": {"300 K": 436, "600 K": 266, "900 K": 209}, "c": {"300 K": 479, "600 K": 343, "900 K": 282}}, "undoped_conductivity_over_relaxation_time_1e18_per_ohm_m_s": {"300 K": 0.011, "600 K": 0.79, "900 K": 3.8}, "undoped_conductivity_over_relaxation_time_by_axis_1e18_per_ohm_m_s": {"a": {"300 K": 0.016, "600 K": 1.2, "900 K": 5.6}, "c": {"300 K": 0.00062, "600 K": 0.037, "900 K": 0.16}}, "undoped_carriers_of_each_sign_per_cm3": {"300 K": 1.2e+17, "600 K": 9.3e+18, "900 K": 4.6e+19}, "fermi_level_above_the_conduction_band_bottom_eV": {"300 K": [-0.13, -0.07, 0.0, 0.15], "600 K": [-0.18, -0.16, -0.05, 0.14], "900 K": [-0.18, -0.17, -0.11, 0.13]}, "conductivity_mass_in_electron_masses": {"300 K": [1.5, 1.5, 1.5, 1.5], "600 K": [1.5, 1.5, 1.5, 1.5], "900 K": [1.5, 1.5, 1.5, 1.6]}, "seebeck_mass_in_electron_masses": {"300 K": [2.7, 2.7, 2.6, 1.8], "600 K": [2.2, 2.1, 2.1, 1.7], "900 K": [1.9, 1.9, 1.8, 1.6]}, "highest_power_factor_over_relaxation_time_1e10_W_per_m_K2_s": {"300 K": 10, "600 K": 20, "900 K": 28}, "doping_at_that_power_factor_per_cm3": {"300 K": 2e+20, "600 K": 4e+20, "900 K": 8e+20}, "seebeck_coefficient_at_that_power_factor_microvolt_per_K": {"300 K": -164, "600 K": -164, "900 K": -141}, "gap_of_these_bands_eV": 0.36}, "ground_state": {"method": "r²SCAN", "program": "dft", "energy_above_hull_meV_per_atom": 47, "magnetic_order": "none"}, "notes_on_the_results": {"notes": ["The undoped crystal's own electrons and holes change the coefficient by 10 μV/K or more up to 10¹⁸ per cm³ at 300 K, up to 10²⁰ at 600 K and up to 10²⁰ at 900 K, and the second set's often at heavier doping and lower temperature too. Those values, of which some even have their sign reversed, hang on the gap, and on giving electrons and holes the same relaxation time. r²SCAN usually makes a gap too narrow. HSE06 gives these bands a gap of 0.55 eV.", "The bands have a gap of 0.36 eV, against a gap of 0.36 eV without spin–orbit coupling.", "Within 0.3 eV of their bottom, the conduction bands have minima at the zone-boundary point k = (0.5, 0.5, 0) (2 valleys). Here k is in the reciprocal axes of the conventional cell. Valleys with a barrier of under 15 meV between them count as one.", "The values without an axis are for grains of all orientations side by side. It can conduct under 5% as well along c as it does at best, so the coefficient there is of little use, and a few carriers of the other sign can set it.", "The remaining notes are on the crystal's structure and ground state.", "Learned potentials relaxed some other structures of this formula and put them higher, and DFT didn't calculate them, so one may still be lower.", "In r²SCAN, a gap as narrow as this crystal's is often half the real one, or less."]}, "run_times": {"this_property": ["r²SCAN+SOC single point with band energies (5 atoms, 243 k-points, bands at 60 k-points): 17 s on 4 vCPUs (Intel Xeon).", "r²SCAN+SOC single point with band energies, 3 runs (5 atoms, 243 k-points): from 6 s to 9 s (both of those: bands at 252 k-points) on 16 vCPUs, summing to 22 s.", "BoltzTraP2, band interpolation and Boltzmann transport (5 atoms, 5 bands, 702 irreducible k-points): 27 s on 4 vCPUs (Intel Xeon).", "BoltzTraP2, band interpolation and search for valleys (5 atoms, 5 bands, 702 irreducible k-points): 25 s on 4 vCPUs (Intel Xeon).", "Together these used 10 vCPU-minutes."]}}